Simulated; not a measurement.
{"formula": "BiSI", "space_group": "Pnma", "property": "relaxed structure and ground state", "method": {"name": "MS2", "program": "VASP 6.6.1", "in_general": "The crystal is relaxed with density functional theory in VASP, a plane-wave PAW code, using MS2, a meta-GGA functional, with spin. DFT starts from a learned potential's guess (PET-MAD or PET-OMat) where that lies near the starting structure, and from the starting structure too where the guess goes far. A few collinear magnetic orders are tried wherever a moment survives, and the relaxation keeps the starting symmetry unless such an order lowers it. All this is at 0 K, for perfectly ordered crystals, without zero-point energy, spin–orbit coupling, a Hubbard U or long-range dispersion forces. VASP gives the energies, forces and stresses, and our own optimiser moves the atoms and the cell, with the stress corrected for the finite cutoff. In our tests, runs on one structure settled in states up to 0.17 eV per atom apart, and volumes were up to 8% too small.", "caveats": ["Spin–orbit coupling, which is left out, may narrow this gap. In our tests on 266 insulators with bismuth, pooled over methods from PBE and r²SCAN to hybrids and G₀W₀, it took 0.45 eV off the gap in the median, and up to 1.7."]}, "structure": {"cell": {"a": 8.634, "b": 4.142, "c": 10.704}, "sites": [["Bi", "4c", 0.1208, 0.25, 0.1246], ["S", "4c", 0.3385, 0.25, 0.4592], ["I", "4c", 0.5234, 0.25, 0.8205]], "relaxed_in": "MS2", "starting_structure": "a measured one from the Crystallography Open Database", "before_relaxation": {"space_group": "Pnma", "cell": {"a": 8.46, "b": 4.14, "c": 10.15}, "sites": [["Bi", "4c", 0.13, 0.25, 0.127], ["S", "4c", 0.325, 0.25, 0.46], ["I", "4c", 0.48, 0.25, 0.82]]}}, "values": {"volume_Å3_per_atom": 31.9, "density_g_per_cm3": 6.38, "formation_energy_eV_per_atom": -0.412, "band_gap_eV": 2.09, "least_direct_gap_eV": 2.11, "magnetic_order": "none"}, "measured": ["Measured at an unlisted temperature: a = 8.460 Å, b = 4.140 Å and c = 10.150 Å (Dönges, Zeitschrift für anorganische und allgemeine Chemie 263, 112, 1950; COD 1535800). The relaxed volume is 7.7% larger. In the measured cell, the relaxed fractional coordinates put the farthest atom 0.37 Å from its measured place. One Bi atom's 2 nearest I in the measured crystal lie at a mean of 3.00 Å, and in the relaxed one the same atoms lie at a mean of 3.20 Å. Either the calculation or the measurement may be at fault, since published coordinates are often much less sure than the cell."], "notes_on_the_results": {"notes": ["Relaxed BiSI: space group Pnma, 12 atoms in the primitive cell, 31.90 Å³ per atom, 6.38 g/cm³", "Neighbours: Bi has 3 S (1 at 2.60 and 2 at 2.75 Å) and 4 I (2 at 3.20 and 2 at 3.75 Å). S has 3 Bi (1 at 2.60 and 2 at 2.75 Å). I has 4 Bi (2 at 3.20 and 2 at 3.75 Å, the nearest two 81° apart). The shortest Bi–Bi distance is 3.97 Å.", "The strongest bonds, judged by their lengths, form chains, and the shortest contact between those is S–I at 3.60 Å.", "DFT ends in this structure both from the starting structure and from a learned potential's guess.", "Formation energy: −0.412 eV per atom, from rhombohedral Bi (space group R-3m), orthorhombic S₈ (space group Fddd) and solid I₂ (space group Cmce).", "Magnetism: no moments survive from a start with parallel spins.", "Band gap (MS2): 2.09 eV, indirect, from a point near k = (0.5, 0.12, 0) to a point near k = (0.21, 0, 0.34). The least direct gap is 2.11 eV, at a point near k = (0.21, 0, 0.34). Spin–orbit coupling, which is left out, may narrow this gap. In our tests on 266 insulators with bismuth, pooled over methods from PBE and r²SCAN to hybrids and G₀W₀, it took 0.45 eV off the gap in the median, and up to 1.7. Here k is in the reciprocal axes of the conventional cell."]}, "run_times": {"this_calculation": ["VASP, MS2 single point, 2 runs (12 atoms, 16 k-points, spin-polarised, light settings): 3.5 to 3.6 min each on 4 vCPUs (AMD EPYC).", "The learned potential PET-OMat, finite-difference Hessian to precondition DFT's relaxation, 3 runs (12 atoms): 8 s each on 4 vCPUs, summing to 24 s.", "VASP, MS2 relaxation, 2 runs (12 atoms): 3.5 min (60 k-points, 3 steps) and 3.7 min (16 k-points, 5 steps) on 16 vCPUs (AMD EPYC).", "VASP, MS2 relaxation (12 atoms, 8 k-points, 8 steps): 14 min on 4 vCPUs (AMD EPYC).", "VASP, MS2 single point with band energies (12 atoms, 36 k-points, bands at 156 k-points): 8.9 min on 16 vCPUs (Intel Xeon).", "Together these used 5.7 vCPU-hours."]}}